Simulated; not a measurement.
{"case": "Zn in place of Ge or Si at the interface of Si on Si₀.₇₅Ge₀.₂₅(001)", "method": "The results below are calculated by density functional theory, and not measured. Each follows the name of its functional. The learned potential PET-MAD relaxed 247 starting structures. From its lowest and displacements of the best, r²SCAN in our DFT code (PAW, 500 eV, Gaussian smearing of 0.1 eV) relaxed 24 to 0.02 eV/Å on a shifted 3×3 k-mesh, and gave the listed sites' values on 7×7. The cell keeps the clean superlattice's size. HSE06, also in our DFT code, ran on the whole cell at r²SCAN's structures. Its value is its difference from r²SCAN on 3×3, added to r²SCAN's. Taking that on 2×2 instead moves the energies and shifts that are given by up to 0.08 eV. For 4 of HSE06's sites our DFT code warned that a state with a gap or unpaired electrons might lie lower, which wasn't pursued. Band edges are the bulk crystal's in the same functional, placed in the cell by the potential at its atoms. For the lower density, only each region's lowest site, and any undistorted rival of a distorted one, were relaxed again by r²SCAN in a wider cell, with spin where they had it and values on 4×4. The meshes leave a change of under about 0.03 eV between the densities unresolved. A site has spin only where a moment is given. Nothing has spin–orbit coupling.", "check_against_measurements": "Eight partition energies, of B, P and As between Si or Ge and SiGe and of Be and Zn at junctions on GaAs and InP, were compared with values worked out from measured concentrations, after scaling to the measured alloy where that differed. r²SCAN had the preferred side right in all eight and missed them by 0.05 eV (root mean square), and HSE06 by 0.07 eV, against 0.12 eV for guessing no preference. Arsenic was tested only against Ge, and the values on Si are means over two ordered alloys, of which that with 25% Ge gave P no preference. No measurement tested the segregation energies to the interface itself, the shifts, the offsets, any interstitial, any other dopant or host, or any other sort of junction.", "numerical_checks": "In 13 cases at such junctions, r²SCAN single points in VASP came within 0.02 eV of our DFT code's for one segregation energy each and any shift, and a finer k-mesh moved those by up to 0.02 eV. A longer search found no lower site for that energy. In eight more, with Li, Na, Cu, Br, Tl, Pb, Sc and Cd, r²SCAN in VASP came within 0.03 eV.", "limits": "This is one ordered interface at 0 K, with one dopant atom in each cell. It has no steps, dislocations, vacancies, clusters or second phases, which can dominate a real sample, and nothing tests whether so much of the dopant would dissolve.", "interface": "Calculated figures here are r²SCAN's, unless another method is named. The cell is a coherent (001) superlattice of 27 Å of Si₀.₇₅Ge₀.₂₅ and 27 Å of Si, in the diamond structure, at r²SCAN's lattice constant of Si₀.₇₅Ge₀.₂₅ (a = 5.495 Å). The Si is stretched by 0.9% in the plane. The Si₀.₇₅Ge₀.₂₅ is an ordered stand-in for the random alloy, in which every atom has one Ge and three Si neighbours. Its planes come in pairs, alternately of pure Si and half Ge, and it ends at both faces in one plane of pure Si. The atoms and the period were relaxed in r²SCAN from the ideal lattice's sites. No intermixed or stepped interface was tried, and there are no dislocations.", "definitions": "The segregation energy is that of the cell with Zn on the lowest site found at the interface, less that with it on the lowest found in one side's interior, both in place of Ge or Si. It is negative where the dopant prefers the interface, which reaches from about 3.7 Å under the boundary to 2.7 Å over it. The boundary is the height at which Si₀.₇₅Ge₀.₂₅, below, meets Si. The energies in sites count from that lowest site at the interface. Every cell is neutral and has one dopant, so in an interior too the dopants form a sheet. Its carriers can pass to the other side, 1 to 2 nm away, so that reference isn't a bulk crystal's at a set Fermi level. The shift is the rise that the dopant gives to the bands of Si against those of Si₀.₇₅Ge₀.₂₅, from the electrostatic potential at each side's deep atoms, followed along its slope to the boundary. Only one of the cell's two interfaces is doped. An offset is the edge of Si less that of Si₀.₇₅Ge₀.₂₅. Zn was also tried as an interstitial, with DFT only where the potential put that near the lowest. Sites that replace different atoms are compared at the chemical potentials that the crystals Si₃Ge and Si set.", "warnings": ["The alloy is one ordered arrangement. In r²SCAN two such alloys on Si departed from a steady trend with Ge by about 0.1 eV in the conduction offset and 0.06 eV in donors' energies, so smaller values needn't have a random alloy's sign."], "dopant_density_in_1e14_per_cm2": 1.66, "segregation_energy_eV": {"from the interior of Si₀.₇₅Ge₀.₂₅": {"r2SCAN": -0.03, "HSE06": -0.07}, "from the interior of Si": {"r2SCAN": -0.24, "HSE06": -0.33}}, "band_offset_shift_eV": {"r2SCAN": null, "HSE06": null}, "lowest_site_at_the_interface": {"relaxed_in": "r2SCAN", "place": "the third atomic layer of Si₀.₇₅Ge₀.₂₅", "sort": "in place of Si", "height_over_the_boundary_A": -3.5, "neighbours": "3 Si at 2.39 to 2.41 Å and 1 Ge at 2.48 Å", "replaces_atom": 71}, "partition_energy_eV": {"inside Si less inside Si₀.₇₅Ge₀.₂₅": {"r2SCAN": 0.2, "HSE06": 0.26}}, "band_offsets_eV": {"r2SCAN": {"clean": {"valence": -0.06, "conduction": -0.06}}, "HSE06": {"clean": {"valence": -0.09, "conduction": -0.06}}}, "at_a_lower_density_in_r2SCAN": {"dopant_density_in_1e14_per_cm2": 0.83, "segregation_energy_eV": {"from the interior of Si₀.₇₅Ge₀.₂₅": 0.01, "from the interior of Si": -0.22}, "band_offset_shift_eV": null, "neighbours_at_the_interface": "3 Si at 2.37 to 2.38 Å and 1 Ge at 2.43 Å"}, "sites": [{"relaxed_in": "r2SCAN", "place": "the interior of Si₀.₇₅Ge₀.₂₅", "sort": "in place of Si", "height_over_the_boundary_A": -15.8, "neighbours": "3 Si at 2.37 to 2.39 Å and 1 Ge at 2.48 Å", "replaces_atom": 33, "counts_as_the_interface": false, "energy_eV": {"r2SCAN": 0.03, "HSE06": 0.07}}, {"relaxed_in": "r2SCAN", "place": "the interior of Si₀.₇₅Ge₀.₂₅", "sort": "in place of Ge", "height_over_the_boundary_A": -14.5, "neighbours": "3 Si at 2.39 Å and 1 Ge at 2.48 Å", "replaces_atom": 37, "counts_as_the_interface": false, "energy_eV": {"r2SCAN": 0.06}}, {"relaxed_in": "r2SCAN", "place": "the sixth atomic layer of Si₀.₇₅Ge₀.₂₅", "sort": "in place of Si", "height_over_the_boundary_A": -7.5, "neighbours": "3 Si at 2.39 to 2.41 Å and 1 Ge at 2.48 Å", "replaces_atom": 59, "counts_as_the_interface": false, "energy_eV": {"r2SCAN": -0.02}}, {"relaxed_in": "r2SCAN", "place": "the third atomic layer of Si₀.₇₅Ge₀.₂₅", "sort": "in place of Si", "height_over_the_boundary_A": -3.5, "neighbours": "3 Si at 2.39 to 2.41 Å and 1 Ge at 2.48 Å", "replaces_atom": 71, "counts_as_the_interface": true, "energy_eV": {"r2SCAN": 0.0, "HSE06": 0.0}, "band_offset_shift_eV": {"r2SCAN": null, "HSE06": null}}, {"relaxed_in": "r2SCAN", "place": "the third atomic layer of Si₀.₇₅Ge₀.₂₅", "sort": "in place of Ge", "height_over_the_boundary_A": -3.5, "neighbours": "3 Si at 2.39 to 2.40 Å and 1 Ge at 2.48 Å", "replaces_atom": 69, "counts_as_the_interface": true, "energy_eV": {"r2SCAN": 0.08}, "band_offset_shift_eV": {"r2SCAN": null}}, {"relaxed_in": "r2SCAN", "place": "the second atomic layer of Si₀.₇₅Ge₀.₂₅", "sort": "in place of Si", "height_over_the_boundary_A": -2.0, "neighbours": "3 Si at 2.39 to 2.42 Å and 1 Ge at 2.49 Å", "replaces_atom": 75, "counts_as_the_interface": true, "energy_eV": {"r2SCAN": 0.02, "HSE06": 0.01}, "band_offset_shift_eV": {"r2SCAN": null, "HSE06": null}}, {"relaxed_in": "r2SCAN", "place": "the first atomic layer of Si₀.₇₅Ge₀.₂₅", "sort": "in place of Si", "height_over_the_boundary_A": -0.6, "neighbours": "3 Si at 2.38 to 2.40 Å and 1 Ge at 2.49 Å", "replaces_atom": 77, "counts_as_the_interface": true, "energy_eV": {"r2SCAN": 0.08}, "band_offset_shift_eV": {"r2SCAN": null}}, {"relaxed_in": "r2SCAN", "place": "the interior of Si", "sort": "in place of Si", "height_over_the_boundary_A": 12.8, "neighbours": "4 Si at 2.40 Å", "replaces_atom": 117, "counts_as_the_interface": false, "energy_eV": {"r2SCAN": 0.24, "HSE06": 0.33}}], "change_in_an_electrons_potential_energy": {"about": "In r²SCAN, with the dopant on that lowest site: the median over the other atoms in slices of 4 Å, against the deep atoms of Si₀.₇₅Ge₀.₂₅.", "height_over_the_boundary_A": [-25, -22, -19, -14, -10, -6, -2, 2, 6, 10, 14, 18, 22, 26], "eV": [-0.03, -0.03, -0.03, -0.02, 0.03, 0.12, 0.13, 0.06, 0.02, 0.0, -0.01, -0.02, -0.02, -0.03]}, "why_null": ["For r²SCAN's shift, HSE06's shift, the lower density's shift and a shift in sites: the doped cell has a partly filled band or bent bands, so that the shift depends on where it's read."], "structures": {"about": "Cartesian positions in Å, both relaxed in r²SCAN. The doped one has the lowest site at the interface, and began from PET-MAD's relaxed structure. Atoms count from 1.", "cell": [[7.7711, 0.0, 0.0], [0.0, 7.7711, 0.0], [0.0, 0.0, 54.504]], "boundary_z": 27.49, "clean": ["Si 3.889 1.916 0.688", "Si 0.004 5.802 0.689", "Si 3.889 5.855 0.688", "Si 0.003 1.969 0.688", "Ge -0.028 0.000 2.053", "Ge 3.858 3.886 2.053", "Si 3.914 0.000 2.068", "Si 0.029 3.886 2.067", "Ge 1.962 0.000 3.456", "Ge 5.848 3.885 3.457", "Si 5.813 0.000 3.469", "Si 1.928 3.885 3.469", "Si 1.944 1.959 4.836", "Si 5.830 5.844 4.836", "Si 1.944 5.811 4.836", "Si 5.830 1.926 4.836", "Si 3.887 1.922 6.182", "Si 0.001 5.807 6.182", "Si 3.887 5.848 6.182", "Si 0.001 1.963 6.182", "Ge -0.022 -0.001 7.554", "Ge 3.863 3.885 7.553", "Si 3.906 0.000 7.556", "Si 0.021 3.885 7.557", "Ge 1.964 0.000 8.957", "Ge 5.849 3.885 8.956", "Si 5.809 -0.001 8.958", "Si 1.924 3.885 8.958", "Si 1.942 1.961 10.330", "Si 5.828 5.847 10.330", "Si 1.942 5.809 10.330", "Si 5.828 1.923 10.330", "Si 3.885 1.923 11.676", "Si -0.001 5.808 11.676", "Si 3.885 5.848 11.676", "Si -0.001 1.962 11.676", "Ge -0.023 -0.001 13.049", "Ge 3.862 3.885 13.049", "Si 3.903 0.000 13.050", "Si 0.018 3.885 13.050", "Ge 1.962 0.001 14.452", "Ge 5.848 3.886 14.452", "Si 5.807 0.000 14.451", "Si 1.921 3.886 14.451", "Si 1.941 1.963 15.825", "Si 5.825 5.848 15.825", "Si 1.940 5.809 15.825", "Si 5.826 1.924 15.824", "Si 3.883 1.924 17.171", "Si -0.003 5.810 17.170", "Si 3.883 5.848 17.171", "Si -0.003 1.963 17.170", "Ge -0.023 0.000 18.544", "Ge 3.862 3.886 18.544", "Si 3.902 0.001 18.543", "Si 0.016 3.886 18.543", "Ge 1.963 0.001 19.948", "Ge 5.847 3.886 19.947", "Si 5.805 0.001 19.944", "Si 1.919 3.886 19.944", "Si 1.940 1.965 21.319", "Si 5.826 5.849 21.319", "Si 1.940 5.808 21.319", "Si 5.825 1.923 21.319", "Si 3.882 1.927 22.665", "Si -0.003 5.813 22.665", "Si 3.882 5.846 22.665", "Si -0.003 1.960 22.665", "Ge -0.020 0.001 24.044", "Ge 3.865 3.887 24.044", "Si 3.900 0.001 24.032", "Si 0.014 3.886 24.032", "Ge 1.969 0.000 25.447", "Ge 5.855 3.885 25.448", "Si 5.799 0.000 25.433", "Si 1.913 3.886 25.433", "Si 1.939 1.969 26.813", "Si 5.825 5.856 26.812", "Si 1.939 5.802 26.813", "Si 5.825 1.916 26.813", "Si 3.882 1.950 28.161", "Si -0.003 5.835 28.162", "Si 3.882 5.821 28.161", "Si -0.003 1.936 28.161", "Si 0.005 0.000 29.520", "Si 3.891 3.885 29.520", "Si 3.876 0.000 29.507", "Si -0.009 3.886 29.508", "Si 1.943 0.000 30.871", "Si 5.829 3.885 30.871", "Si 5.824 0.000 30.859", "Si 1.938 3.885 30.859", "Si 1.941 1.946 32.217", "Si 5.827 5.831 32.217", "Si 1.941 5.825 32.217", "Si 5.827 1.940 32.217", "Si 3.884 1.944 33.569", "Si -0.001 5.829 33.568", "Si 3.884 5.827 33.568", "Si -0.002 1.942 33.569", "Si 0.000 0.000 34.921", "Si 3.885 3.886 34.921", "Si 3.883 0.000 34.919", "Si -0.002 3.886 34.919", "Si 1.942 0.000 36.273", "Si 5.828 3.885 36.273", "Si 5.827 0.000 36.271", "Si 1.941 3.885 36.271", "Si 1.942 1.943 37.624", "Si 5.827 5.829 37.623", "Si 1.942 5.828 37.623", "Si 5.827 1.942 37.623", "Si 3.885 1.943 38.975", "Si -0.001 5.828 38.975", "Si 3.885 5.828 38.975", "Si -0.001 1.943 38.975", "Si 0.000 0.000 40.326", "Si 3.885 3.885 40.327", "Si 3.885 0.000 40.327", "Si -0.001 3.886 40.327", "Si 1.942 0.000 41.678", "Si 5.828 3.886 41.678", "Si 5.828 0.000 41.678", "Si 1.943 3.886 41.678", "Si 1.943 1.943 43.030", "Si 5.828 5.828 43.030", "Si 1.943 5.829 43.030", "Si 5.828 1.943 43.030", "Si 3.886 1.943 44.381", "Si 0.000 5.828 44.381", "Si 3.886 5.829 44.381", "Si 0.000 1.943 44.382", "Si 0.000 0.000 45.732", "Si 3.886 3.886 45.732", "Si 3.886 0.000 45.734", "Si 0.001 3.886 45.734", "Si 1.942 0.001 47.084", "Si 5.828 3.886 47.084", "Si 5.830 0.001 47.085", "Si 1.945 3.886 47.086", "Si 1.944 1.942 48.437", "Si 5.829 5.828 48.436", "Si 1.944 5.830 48.436", "Si 5.829 1.944 48.436", "Si 3.887 1.941 49.788", "Si 0.001 5.826 49.788", "Si 3.887 5.831 49.788", "Si 0.001 1.946 49.788", "Si -0.001 0.001 51.133", "Si 3.885 3.886 51.133", "Si 3.890 0.000 51.146", "Si 0.004 3.886 51.146", "Si 1.938 0.000 52.485", "Si 5.823 3.886 52.485", "Si 5.837 0.000 52.498", "Si 1.952 3.886 52.497", "Si 1.946 1.936 53.843", "Si 5.832 5.821 53.844", "Si 1.946 5.836 53.843", "Si 5.831 1.950 53.844"], "doped": ["Si 3.888 1.920 0.691", "Si 0.003 5.806 0.691", "Si 3.888 5.859 0.691", "Si 0.003 1.974 0.691", "Ge -0.029 0.004 2.054", "Ge 3.857 3.890 2.054", "Si 3.913 0.004 2.068", "Si 0.027 3.890 2.068", "Ge 1.961 0.004 3.454", "Ge 5.846 3.889 3.455", "Si 5.811 0.004 3.467", "Si 1.926 3.889 3.467", "Si 1.941 1.963 4.832", "Si 5.827 5.849 4.832", "Si 1.941 5.816 4.832", "Si 5.826 1.930 4.832", "Si 3.884 1.926 6.177", "Si -0.002 5.812 6.176", "Si 3.884 5.853 6.177", "Si -0.002 1.966 6.176", "Ge -0.026 0.004 7.546", "Ge 3.859 3.889 7.546", "Si 3.902 0.004 7.550", "Si 0.017 3.889 7.547", "Ge 1.959 0.003 8.948", "Ge 5.846 3.889 8.946", "Si 5.805 0.003 8.949", "Si 1.919 3.889 8.946", "Si 1.936 1.966 10.318", "Si 5.823 5.850 10.318", "Si 1.936 5.812 10.318", "Si 5.823 1.928 10.318", "Si 3.879 1.929 11.660", "Si -0.006 5.811 11.664", "Si 3.879 5.849 11.660", "Si -0.006 1.966 11.664", "Ge -0.029 0.003 13.033", "Ge 3.856 3.889 13.034", "Si 3.897 0.004 13.025", "Si 0.012 3.889 13.038", "Ge 1.961 0.004 14.428", "Ge 5.840 3.889 14.437", "Si 5.796 0.004 14.426", "Si 1.916 3.889 14.437", "Si 1.937 1.962 15.804", "Si 5.813 5.857 15.802", "Si 1.937 5.817 15.803", "Si 5.814 1.922 15.802", "Si 3.876 1.925 17.155", "Si -0.011 5.826 17.135", "Si 3.876 5.855 17.155", "Si -0.011 1.953 17.136", "Ge -0.031 0.004 18.530", "Ge 3.855 3.891 18.528", "Si 3.894 0.005 18.536", "Si 0.008 3.890 18.476", "Ge 1.952 0.006 19.939", "Ge 5.864 3.892 19.896", "Si 5.799 0.006 19.937", "Si 1.885 3.891 19.888", "Si 1.927 1.992 21.292", "Si 5.813 5.836 21.298", "Si 1.927 5.791 21.292", "Si 5.813 1.948 21.298", "Si 3.866 1.947 22.611", "Si -0.013 5.809 22.659", "Si 3.866 5.830 22.612", "Si -0.013 1.972 22.658", "Ge -0.021 0.005 24.037", "Ge 3.861 3.890 24.046", "Zn 3.942 0.004 23.998", "Si 0.011 3.890 24.042", "Ge 1.976 0.004 25.510", "Ge 5.850 3.890 25.460", "Si 5.810 0.004 25.524", "Si 1.914 3.891 25.446", "Si 1.935 1.980 26.848", "Si 5.853 5.849 26.857", "Si 1.934 5.801 26.849", "Si 5.853 1.931 26.856", "Si 3.891 1.959 28.191", "Si 0.009 5.818 28.227", "Si 3.891 5.822 28.191", "Si 0.009 1.962 28.226", "Si 0.014 0.005 29.552", "Si 3.899 3.891 29.556", "Si 3.884 0.005 29.532", "Si 0.007 3.890 29.586", "Si 1.955 0.005 30.904", "Si 5.831 3.891 30.920", "Si 5.830 0.005 30.891", "Si 1.959 3.890 30.914", "Si 1.954 1.945 32.257", "Si 5.832 5.840 32.254", "Si 1.954 5.836 32.256", "Si 5.832 1.942 32.254", "Si 3.894 1.945 33.608", "Si 0.007 5.836 33.601", "Si 3.893 5.837 33.608", "Si 0.007 1.945 33.601", "Si 0.007 0.005 34.954", "Si 3.893 3.891 34.953", "Si 3.892 0.005 34.959", "Si 0.005 3.891 34.948", "Si 1.948 0.005 36.305", "Si 5.836 3.891 36.302", "Si 5.836 0.005 36.305", "Si 1.948 3.891 36.300", "Si 1.948 1.949 37.652", "Si 5.835 5.833 37.653", "Si 1.948 5.832 37.652", "Si 5.835 1.949 37.653", "Si 3.891 1.948 39.001", "Si 0.006 5.833 39.003", "Si 3.891 5.833 39.001", "Si 0.006 1.948 39.003", "Si 0.005 0.005 40.352", "Si 3.891 3.890 40.352", "Si 3.891 0.005 40.351", "Si 0.005 3.890 40.353", "Si 1.948 0.005 41.701", "Si 5.833 3.890 41.702", "Si 5.833 0.005 41.701", "Si 1.948 3.890 41.702", "Si 1.948 1.947 43.051", "Si 5.833 5.833 43.051", "Si 1.948 5.833 43.051", "Si 5.833 1.947 43.051", "Si 3.890 1.947 44.401", "Si 0.005 5.833 44.400", "Si 3.890 5.834 44.401", "Si 0.005 1.948 44.400", "Si 0.004 0.005 45.749", "Si 3.889 3.890 45.749", "Si 3.890 0.005 45.751", "Si 0.005 3.890 45.751", "Si 1.946 0.005 47.099", "Si 5.831 3.890 47.099", "Si 5.834 0.005 47.101", "Si 1.948 3.890 47.100", "Si 1.946 1.946 48.449", "Si 5.832 5.832 48.449", "Si 1.946 5.834 48.449", "Si 5.832 1.949 48.449", "Si 3.889 1.945 49.799", "Si 0.004 5.830 49.799", "Si 3.889 5.836 49.799", "Si 0.004 1.950 49.799", "Si 0.000 0.004 51.142", "Si 3.886 3.890 51.142", "Si 3.891 0.004 51.155", "Si 0.006 3.890 51.154", "Si 1.939 0.004 52.492", "Si 5.824 3.890 52.492", "Si 5.838 0.004 52.504", "Si 1.953 3.890 52.504", "Si 1.945 1.940 53.848", "Si 5.831 5.825 53.848", "Si 1.945 5.840 53.848", "Si 5.831 1.954 53.848"]}, "run_times": ["r²SCAN relaxation in our DFT code, 37 runs (160 to 320 atoms): 93 to 329 s each on 16 vCPUs (AMD EPYC, Intel Xeon).", "search of the dopant's sites with the learned potential PET-MAD (160 atoms): 467 s on 16 vCPUs (AMD EPYC).", "r²SCAN single point in our DFT code, 29 runs (2 to 160 atoms): 8 to 545 s each on 16 vCPUs (AMD EPYC).", "run in our DFT code that needed a larger machine, 7 runs (160 atoms): 262 to 374 s each on 32 vCPUs (AMD EPYC).", "r²SCAN single point in our DFT code, 7 runs (160 atoms): 270 to 393 s each on 60 vCPUs (AMD EPYC, Intel Xeon).", "r²SCAN single point in our DFT code, 5 runs (160 to 320 atoms): 146 to 406 s each on 32 vCPUs (AMD EPYC).", "HSE06 single point in our DFT code, 5 runs (160 atoms): 128 to 227 s each on 32 vCPUs (AMD EPYC).", "HSE06 single point in our DFT code, 5 runs (160 atoms): 118 to 178 s each on 16 vCPUs (AMD EPYC).", "r²SCAN band edges of a bulk crystal in our DFT code, 4 runs (2 to 8 atoms): 5 to 10 s each on 16 vCPUs (AMD EPYC).", "HSE06 band edges of a bulk crystal in our DFT code, 2 runs (2 to 8 atoms): 11 to 12 s each on 16 vCPUs (AMD EPYC)."]}